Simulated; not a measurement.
{"fragment": "Hf(N(CH3)2)4(NH3)", "formula": "HfC8H27N5", "face": "HfN(100)", "about": "Part of a network of reactions for the thermal atomic layer deposition of HfN on itself. The slab was cut from the crystal at rev-vdW-DF2's lattice (a = 4.529 Å), and is 6.9 Å thick, with its lowest 50% of atoms held and Hf and N outermost. In rev-vdW-DF2 it had the lowest surface energy of 6 endings with the film's own formula, of 6 low-index faces that aren't polar, each in its smallest cell. In rev-vdW-DF2's tests of this slab with Cl, CO and an adatom, a finer k-mesh than the energies' moved an energy of adsorption by up to 0.02 eV (1.1%), a wider cell (where the site was the same) by 0.01 eV (0.6%), and more held layers by 0.07 eV (3.0%), where the percentages are of those energies' mean size. Its low work function can bring the program's warning of density in the vacuum, but 7.5 Å more vacuum moved the energies of NH₃, NH₂ and Br by at most 0.001 eV (0.1% of their binding). Vibrations are taken on a rigid slab, so by the reduced mass the stretch of a bond to one of its N, other than H's, can be a quarter or more too low.", "method": "Plane-wave PAW DFT. rev-vdW-DF2 made the structures and vibrations, from starts that learned potentials proposed, and r²SCAN+rVV10, optB88-vdW and RPBE are single points on those structures. optB88-vdW is close kin to rev-vdW-DF2, so their agreement shows little, and RPBE has no dispersion, so it binds large fragments too weakly. A star marks what is adsorbed. Each fragment is alone in its cell on a clean face, where a film that grows is crowded and rough. Energies are electronic, with no zero-point energy unless they say so. The slab is Hf60N60, with its lowest 60 atoms held, in a cell of 1.54 nm² by 27.5 Å, with a dipole correction. Its k-mesh is 2×2 shifted for structures and 3×3 shifted for energies, which are extrapolated from a Gaussian smearing of 0.2 eV. Each energy had a search for lower electronic states. rev-vdW-DF2's also tested for a magnet, and the other methods have spin only where it found one. Free molecules and solids were relaxed in rev-vdW-DF2 too, in cells and meshes of their own, and each method has one cutoff for them and the slab. Atoms count as bonded within 1.22 times the sum of their covalent radii plus 0.1 Å, and hollows of different stacking aren't told apart. Wavenumbers are with the slab held still, so by the reduced mass the stretch of a bond to one of its atoms is too low, by up to about half where that atom is much the lighter.", "search": "The learned potential PET-MAD relaxed 112 starts, which were made by docking it at random sites. It then tried 96 changes to the lowest. Another learned potential relaxed 144 more starts. DFT relaxed 3 of the proposed structures.", "known_errors": ["Against 9 binding energies of H, O and small molecules on Ru, Rh and Ir, derived from measurements, the mean absolute error was 0.33 eV (29% of the mean size) in rev-vdW-DF2, 0.49 (43%) in r²SCAN+rVV10, 0.33 (29%) in optB88-vdW and 0.29 (25%) in RPBE. In rev-vdW-DF2, all of them were too strong. RPBE's error is mostly that of NH₃ and two alkanes, which it binds too weakly or not at all. In rev-vdW-DF2, 7 differences between them of over 0.2 eV (0.61 on average) were 25% off, and 100% had the right sign. So rev-vdW-DF2 missed our pass mark (0.2 eV and 25%, with differences under 50% off and 85% right in sign). Trends between faces are barely tested. No measured case had a halogen, a precursor or a large ligand, or was on Mo or a compound.", "In all 26 whole reactions that were checked against tabulated enthalpies (of metal halides, carbonyls and RuO₄), all four methods put the way from the gaseous precursor to the film too far uphill, by a mean 1.6 to 1.9 eV a molecule (47% to 57% of the mean size). Their spread doesn't show this error, and how it's shared among the steps is unknown.", "A random 75 early fragments were searched again, about three times as hard and from another seed. In rev-vdW-DF2 that found a state over 0.1 eV lower (3% of a mean formation energy) in 6 of them, by at most 0.8 eV. The larger ones among them had had about 50 to 65 starts on PET-MAD, where later ones have 112."], "first_starts_that_became_something_else_on_PET-MAD": {"Hf(N(CH3)2)4* + NH3*": 30, "Hf(N(CH3)2)3(NH3)* + N(CH3)2*": 3}, "formation_energy_eV": {"reaction": "Hf(solid) + 8 CH4(g) + 5 NH3(g) → Hf(N(CH3)2)4(NH3)* + 10 H2(g)", "rev-vdW-DF2": 2.27, "r²SCAN+rVV10": 2.37, "optB88-vdW": 1.57, "RPBE": 7.82, "range": "6.25 eV, 178% of their mean size (0.80 eV without RPBE)", "signs": "agree"}, "in_rev-vdW-DF2": {"bonded": "Hf to 4 Hf and 1 N; N to 1 Hf (×3)", "bonds_to_the_slab_Å": {"Hf1–N(s)": [2.33], "Hf1–Hf(s)": [3.18, 3.33, 3.34, 3.62], "N6–Hf(s)": [2.35], "N15–Hf(s)": [2.31], "N33–Hf(s)": [2.32]}, "own_bonds_Å": {"Hf1–N6": 2.33, "C2–N6": 1.48, "N6–C7": 1.47, "Hf1–N15": 2.33, "C11–N15": 1.47, "N15–C16": 1.47, "Hf1–N24": 2.13, "C20–N24": 1.45, "N24–C25": 1.45, "Hf1–N33": 2.41, "C29–N33": 1.47, "N33–C34": 1.48, "Hf1–N38": 2.44}, "bader_charge_e": -0.65, "bader_charges_e": {"Hf1": 2.16, "C2": 0.29, "N6": -1.2, "C7": 0.31, "C11": 0.29, "N15": -1.2, "C16": 0.28, "C20": 0.35, "N24": -1.15, "C25": 0.35, "C29": 0.31, "N33": -1.19, "C34": 0.29, "N38": -1.1}, "work_function_eV": {"clean": 2.87, "with_it": 2.53}, "d_band_centre_of_the_bonded_atoms_when_clean_eV": 1.44, "largest_move_of_a_slab_atom_Å": 0.16, "wavenumbers_cm-1": "48 57 73 79 89 101 113 125 131 140 153 158 168 174 180 185 194 196 215 225 231 235 249 252 266 268 271 280 291 301 313 329 348 373 383 402 436 447 451 495 505 519 537 545 562 882 890 898 940 998 1004 1012 1036 1053 1056 1065 1067 1071 1076 1078 1105 1110 1112 1114 1125 1175 1182 1188 1206 1214 1344 1361 1362 1379 1386 1393 1396 1404 1410 1411 1416 1423 1429 1431 1436 1438 1444 1448 1449 1453 1458 1461 1464 1492 1570 1587 2709 2758 2773 2802 2814 2817 2822 2825 2836 2844 2848 2880 2896 2899 2909 2926 2965 2972 3014 3024 3032 3059 3120 3139 3242 3367 3430", "poses_and_their_eV_above_it_on_the_structures_mesh": [["Hf to 4 Hf and 1 N; N to 1 Hf (×3)", 0.0], ["Hf to 4 Hf and 1 N; N to 1 Hf (×3)", 0.03]], "structure_Å": "Hf1 0.00 0.00 2.45; C2 -2.98 1.19 3.00; H3 -3.80 1.85 2.65; H4 -3.25 0.16 2.76; H5 -2.93 1.29 4.10; N6 -1.71 1.58 2.35; C7 -1.52 2.97 2.80; H8 -2.40 3.59 2.53; H9 -1.45 3.03 3.91; H10 -0.64 3.44 2.34; C11 -0.66 -3.03 2.91; H12 -1.07 -3.99 2.52; H13 -0.80 -3.04 4.01; H14 0.41 -3.01 2.70; N15 -1.35 -1.89 2.28; C16 -2.77 -2.13 2.60; H17 -3.43 -1.41 2.10; H18 -2.98 -2.10 3.68; H19 -3.05 -3.16 2.27; C20 1.08 -0.19 5.49; H21 0.93 0.63 6.22; H22 2.03 -0.02 4.98; H23 1.21 -1.11 6.09; N24 -0.02 -0.32 4.56; C25 -1.21 -0.64 5.33; H26 -2.10 -0.72 4.70; H27 -1.42 0.14 6.09; H28 -1.09 -1.59 5.89; C29 3.39 0.07 2.73; H30 4.36 -0.35 2.35; H31 3.53 0.12 3.83; H32 3.31 1.08 2.31; N33 2.27 -0.79 2.33; C34 2.59 -2.11 2.93; H35 2.31 -2.17 4.00; H36 2.07 -2.92 2.40; H37 3.67 -2.32 2.84; N38 1.16 1.99 3.28; H39 0.51 2.30 4.01; H40 2.01 1.69 3.76; H41 1.41 2.82 2.73; Hf(s) 2.08 -0.94 0.02; Hf(s) -1.04 -1.74 0.00; Hf(s) -1.81 1.40 0.02; Hf(s) 1.32 2.19 -0.12; N(s) 0.13 0.23 0.13"}, "run_times": ["a search for a fragment's poses with the learned potential PET-MAD (161 atoms): 2,669 s on 16 vCPUs (Intel Xeon).", "relaxations with a learned potential, and not DFT (161 atoms): 31 s on one shared H100.", "rev-vdW-DF2 relaxation of a slab, 4 runs (120 to 161 atoms): 125 to 3,849 s each on 16 vCPUs (AMD EPYC, Intel Xeon).", "a run of the DFT code that needed more memory, 2 runs (120 to 161 atoms): 234 to 345 s each on 16 vCPUs (AMD EPYC).", "rev-vdW-DF2 single point on a slab, with a search for lower electronic states, 2 runs (120 to 161 atoms): 1,102 to 5,370 s each on 32 vCPUs (Intel Xeon).", "r²SCAN+rVV10 single point on a slab, with a search for lower electronic states, 2 runs (120 to 161 atoms): 584 to 994 s each on 16 vCPUs (AMD EPYC, Intel Xeon).", "optB88-vdW single point on a slab, with a search for lower electronic states, 2 runs (120 to 161 atoms): 291 to 323 s each on 16 vCPUs (Intel Xeon).", "RPBE single point on a slab, with a search for lower electronic states, 2 runs (120 to 161 atoms): 226 to 262 s each on 16 vCPUs (Intel Xeon).", "rev-vdW-DF2 single point on a slab, with a search for lower electronic states (120 atoms): 122 s on 16 vCPUs (AMD EPYC).", "rev-vdW-DF2 force constants of an adsorbate by finite differences in the DFT code, 7 runs (161 atoms): 2,134 to 5,910 s each on 16 vCPUs (AMD EPYC, Intel Xeon)."]}